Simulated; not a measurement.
{"formula": "CaRu2PN", "space_group": "Cmcm", "property": "electric field gradients and quadrupole couplings", "method": {"name": "r²SCAN", "program": "dft", "known_error": "In our tests on 74 crystals, 83 quadrupole couplings of various elements lay typically 10% from the measured ones, and within 25% four times in five, though small ones can be far off."}, "notes": ["The gradients are for atoms at rest. Vzz is the tensor's principal value of largest size. A coupling is the size of eQVzz/h, for the isotope's tabulated quadrupole moment Q (Stone, IAEA, INDC(NDS)-0833, 2021)."], "caution": "Some of these results are doubtful; see the notes after them.", "structure": {"cell": {"a": 3.67, "b": 11.168, "c": 6.97}, "sites": [["Ca", "4c", 0, 0.46, 0.25], ["Ru", "8f", 0, 0.1639, 0.0513], ["P", "4c", 0, 0.7308, 0.25], ["N", "4a", 0, 0, 0]], "relaxed_in": "r²SCAN", "starting_structure": "a calculated one from the Alexandria database"}, "values": {"sites": {"Ca": {"Vzz_1e21_V_per_m2": 0.89, "asymmetry": 0.09, "isotope": "43Ca", "quadrupole_coupling_size_MHz": 0.88, "highest_NQR_line_MHz": 0.188}, "Ru": {"Vzz_1e21_V_per_m2": 6.26, "asymmetry": 0.94, "isotope": "101Ru", "quadrupole_coupling_size_MHz": 69.6, "highest_NQR_line_MHz": 18.6}, "P": {"Vzz_1e21_V_per_m2": -0.92, "asymmetry": 0.08}, "N": {"Vzz_1e21_V_per_m2": 1.45, "asymmetry": 0.95, "Vzz_axis": "at 89° to its shortest bond (to Ru)", "isotope": "14N", "quadrupole_coupling_size_MHz": 0.717, "highest_NQR_line_MHz": 0.708}}}, "ground_state": {"method": "r²SCAN", "program": "dft", "energy_above_hull_meV_per_atom": 107, "magnetic_order": "none"}, "notes_on_the_results": {"notes": ["By Löwdin's projections, N's p orbital along the axis of Vzz holds 1.33 electrons, and the two across it 1.35 each on average. These counts move charge from anions to cations, so they compare only between sites with like neighbours, and to about 0.03 electron. In our tests an imbalance of under 0.2 electron followed the gradient poorly.", "At Ca, Ru and P, a coarser mesh of k-points may change the gradient by up to a quarter, or by 0.04 × 10²¹ V/m² where it is small.", "Where the asymmetry is near 1, Vzz's sign and axis say little."]}, "run_times": {"this_property": ["r²SCAN single point with electric field gradients, 2 runs (10 atoms): 8 s (1,344 k-points) and 43 s (3,024 k-points) on 16 vCPUs.", "r²SCAN single point (10 atoms, 600 k-points): 73 s on 4 vCPUs (Intel Xeon).", "Together these used 18 vCPU-minutes."]}}